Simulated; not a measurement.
{"film": "Ir", "face": "Ir(111)", "precursor": "Ir(MeCp)(cod)", "co_reactants": ["O2"], "abbreviations": {"MeCpH": "1-methylcyclopentadiene, C6H8", "MeCp": "methylcyclopentadienyl, C6H7", "cod": "1,5-cyclooctadiene, C8H12"}, "about": "A calculated cycle of thermal atomic layer deposition (ALD), in growth on one face of the film itself, so it says nothing of nucleation on another material. Its values are calculated, and use a measurement only where they say so. The precursor and the process may never have been tried, and volatility wasn't calculated. * marks an adsorbed species, (g) a gas and (s) a solid. Formulas show which atoms are joined, and no multiple bonds.", "caveat": "In rev-vdW-DF2's tests of this slab with Cl, CO and an adatom, a finer k-mesh than the energies' moved an energy of adsorption by up to 0.02 eV (1.0%), a wider cell (where the site was the same) by 0.05 eV (2.3%), and more held layers by 0.06 eV (2.9%), where the percentages are of those energies' mean size.", "series": ["Thermal ALD on Ir(111) with O2, in which the metal's precursor changes", "Thermal ALD on Ir(111) from Ir(MeCp)(cod), in which the co-reactant changes", "Thermal ALD from Ir(MeCp)(cod) and O2, in which the film or its face changes"], "conditions": "Ir(MeCp)(cod) at 10 Pa for 2 s, then O2 at 100 Pa for 10 s, each followed by 5 s in vacuum.", "method": {"slab": "The slab was cut from the crystal at rev-vdW-DF2's lattice (a = 3.859 Å), and is 11.1 Å thick, with its lowest 67% of atoms held.", "dft": "Plane-wave PAW DFT in our DFT code. Each adsorbed fragment and each step was calculated alone on a slab about 11 to 14 Å wide. Learned potentials proposed poses and paths, and rev-vdW-DF2 gave the structures and the adsorbates' harmonic vibrations. r²SCAN+rVV10, optB88-vdW and RPBE are single points on those. optB88-vdW is close kin to rev-vdW-DF2, so their agreement shows little. RPBE has no dispersion, and can leave a molecule unbound on those structures, which acts as a false barrier to its landing, so its kinetics means little for bulky precursors.", "network": "The steps were listed by rule: the loss of each ligand, the scissions of small fragments, chosen transfers of H and of ligands, and the ways to volatile products. A step outside that list may be faster. A metal complex or silane that any of our cycles doses is taken only in the pose in which it lands, even where a step makes it on the face. Some have a form that is lower by 0.2 to about 2 eV, so such a step can be far too slow. A larger ligand breaks down only by the one or two routes that a rough search with the learned potential PET-MAD found easiest, and takes H in one order. That choice matters: for one Ru precursor, adding other cycles' carbon fragments cut the growth 7 to 600 times, and the precursor's own deposition thousands of times.", "rates": "Harmonic transition-state theory, on the adsorbates' own modes less a saddle's lowest, with those under 50 cm⁻¹ raised to that, and ideal gases with their full entropy. There's no tunnelling, and equivalent paths count once. Diffusion and a molecule's landing in its adsorbed state are assumed to have no barrier. An atom joins or leaves a solid, with no barrier, as a bare adatom. On a flat face a lone one usually lies well above the solid, so the last ligand may leave more easily at a real step or island. A metal atom can also do so with one of the face's O, as at a kink, and in a further run with one halogen. Either can give etching, which may or may not be real. Where DFT's layers of a compound film's own elements, or of Al or Zn, gather into islands, atoms also pass straight between those and the solids, which can speed etching as well as growth, though a step's values are a lone adatom's. Other atoms first have to leave theirs.", "simulation": "Our own mean-field rate equations, with 15 sites a nm² and nothing fitted to measurements, ran from the clean face for up to 100 cycles. Residues can go on building up for thousands, so even a growth that isn't marked as still changing may later fall, or stop. By-products never return, one with a metal, Si or B but no C or H leaves no faster than its vapour pressure in that functional allows (where it isn't also a reactant, and the calculated solids and 100 Pa of O2 can make it up; RPBE's is often many powers of ten above the others', and can give false etching), and the face keeps its structure. In a cycle, residues stay on top and block the face, and a solid that their chemical potentials favour is only noted. The precursor was also run by itself, on the steps that all its cycles on this face share, and once more with its metal's carbides, nitrides, oxides and phosphides free to grow and one atomic layer of the film within reach. Any carbon of its own can also become graphite, with no barrier, in a third such run, and in no other. In those three its own O, and its N except on a nitride, are crowded as its other fragments are. No other solid has a surface of its own, so the model can miss the growth of an oxide that ends a real window. The cycles ended sooner only where they repeated exactly, or were very slow to integrate. Any others are marked as still changing if their deposit varied by over 5% plus 0.005 atoms a nm² in the last 30, unless they swing. A swing's mean can depend on the time steps. Bare foreign adatoms that are under 1e-20 a site name no solid, unless the face also holds islands of them, or bare carbon chains.", "crowding": "A fragment's binding weakens as in DFT's layers of it, or of one with the same two or more atoms other than H, and steeply beyond the densest, which a small cell can make too sharp for a large ligand. Any other, and NH3, is raised by the layer's spreading pressure times its van der Waals footprint, and if it's volatile by at most its binding. Any attraction in DFT's layers is left out, unless single atoms gather into islands. A gas with a calculated vapour pressure counts as volatile above 1e-4 Pa, a sharp switch that can itself start or stop the growth. Only this cycle's own layers lend their curves, so another cycle on this face may crowd the same fragment differently. A molecule that may lie on top of the layer takes almost no room, so one that evaporates slowly can pile up past a layer. A metal complex's saddle is raised as its reactants are, and any other by the mean of its two sides. There are no hydrogen bonds between unlike species, so NH3 and H2O are hindered too much. In 5678 of our rev-vdW-DF2 calculations of a fragment or a saddle in a layer of another, made after this rule was chosen, the mean rise was 0.52 eV, and 0.80 eV by this rule, whose mean error was 0.50 eV (77% of the rises' mean size). 40% of those layers were of O, CO, Cl or F, and 75% on pure metals. A full layer can jam, since a step's products need their whole size in it, which can give a false lack of growth. Growth can be very sensitive to those sizes: making one residue 7% smaller cut one cycle's a hundredfold, and giving fragments that differ only in H their own sizes, in place of one, moved some onsets by over 200 K, in several functionals alike. The model also assumes that H crowds only H, that bare metal atoms crowd only each other, that a co-reactant's own O, N, halogen, Si, B, Al or Zn species crowd only each other (but for O beside a halide or oxide precursor), and that all the rest crowd each other. In DFT's layers those groups do crowd each other. The assumption stands in for a real layer's defects and for reactions on top of it, so the groups' amounts can add up to more than a real face holds. One further run has a single group. Where a layer was calculated in two cells, and its lone fragment binds more strongly in the wider one than in the narrower, that gain counts as part of the crowding here, also for the fragments that take its curve, and so isn't in the printed steps."}, "checks_against_measurements": ["This model missed our pass mark against published processes (70% of each outcome right, and temperatures within 50 K, better than guessing their median and 75% in order). So did an earlier version, whose cases guided its changes. It ran at its own doses, on flat faces, and is fitted to no case, but wasn't built blind to any. Growth counted, self-limited or not, at any temperature that the paper tried, unless one foreign solid stayed favoured. The figures are rev-vdW-DF2's. Its new cases are too few for a pass. Of 6 processes that grew the metal, it grew it in 3, but all of those are just old cases with one more dose. In 6 that grew an oxide or a nitride, it grew no metal, but nothing else either. For 7 precursors, its temperatures of decomposition were a mean 219 K from the published ones (42% of the absolute temperature; +162 K with its sign), or 120 K (23%; +40 K) if their carbon can become graphite, against 85 K for guessing their median. Many of the published ones are only upper bounds, and one is disputed. On the old cases, which are no test of the changes, it grew the metal in 19 of the 24 that did (RPBE in 4, and rev-vdW-DF2 in 2 if every adsorbate crowds every other), and wrongly in 3 of the 11 that didn't. It was off by 78 K (16%; +58 K) in 18 lowest reported temperatures of growth, against 47 K for guessing, and by 267 K (50%; +255 K) in 8 of decomposition, or 126 K (24%; +37 K) with graphite, against 86 K. Temperatures outside 50 to 650 °C count as those ends, and without graphite 9 of the 15 precursors didn't decompose below 650 °C. Most of the processes that grew the metal burn the ligands of Ru, Rh or Ir, and none confirms the model's growth from a chloride, or of a silicide or an aluminide.", "Against the tabulated enthalpies of 26 whole reactions of 12 precursors (halides, carbonyls and RuO₄), for each molecule of precursor, the mean absolute error was 1.57 eV (47% of the mean size) in rev-vdW-DF2, 1.59 (47%) in r²SCAN+rVV10, 1.94 (57%) in optB88-vdW and 1.76 (52%) in RPBE. Every one was too far uphill in every method, so the methods' spread doesn't show this error. VASP repeated three of them in all but RPBE, and was a further 0.05 to 0.36 eV uphill (2% to 13% of the error). In rev-vdW-DF2, 93 differences between them of over 0.3 eV (5.1 on average) were 15% off, and 95% had the right sign. So rev-vdW-DF2 missed our pass mark (0.5 eV and 15%). For 3 that burn two precursors' ligands, the mean absolute error was 5.53 eV (8.9% of the mean size) in rev-vdW-DF2, 4.46 (7.1%) in r²SCAN+rVV10, 5.67 (9.1%) in optB88-vdW and 4.88 (7.8%) in RPBE. So rev-vdW-DF2 missed our pass mark (the same).", "Against 15 barriers of small molecules on Ru, Rh, Ir and NiAl, derived from measurements (three are those of functionals that match molecular beams, one of them RPBE), the mean absolute error was 0.41 eV (46% of the mean size) in rev-vdW-DF2, 0.50 (55%) in r²SCAN+rVV10, 0.35 (39%) in optB88-vdW and 0.16 (18%) in RPBE. On average rev-vdW-DF2 put the 7 from the gas 0.56 eV (77%) too low, the 5 splittings on the surface 0.29 eV (31%) too low and the 3 recombinations 0.28 eV (22%) too high. In rev-vdW-DF2, 29 differences between them of over 0.2 eV (0.87 on average) were 58% off, and 86% had the right sign. So rev-vdW-DF2 missed our pass mark (0.2 eV and 25%, with differences under 50% off and 85% right in sign). RPBE met it. Trends between faces are barely tested. No measured case had a halogen, a precursor or a large ligand, or was on Mo or a silicide.", "Against 9 binding energies of H, O and small molecules on Ru, Rh and Ir, derived from measurements, the mean absolute error was 0.33 eV (29% of the mean size) in rev-vdW-DF2, 0.49 (43%) in r²SCAN+rVV10, 0.33 (29%) in optB88-vdW and 0.29 (25%) in RPBE. In rev-vdW-DF2, all of them were too strong. RPBE's error is mostly that of NH₃ and two alkanes, which it binds too weakly or not at all. In rev-vdW-DF2, 7 differences between them of over 0.2 eV (0.61 on average) were 25% off, and 100% had the right sign. So rev-vdW-DF2 missed our pass mark (0.2 eV and 25%, with differences under 50% off and 85% right in sign). Trends between faces are barely tested. No measured case had a halogen, a precursor or a large ligand, or was on Mo or a compound."], "this_network": {"fragments": 122, "steps": {"with a saddle": 206, "with no saddle on their lowest proposed path": 1, "with an estimated top": 7, "left out for want of a value": 1}, "layers": 12, "left_out": ["CH3CH* + O* → CH3C* + OH*"]}, "how_steps_are_given": "Each functional's list is the reaction energy and the barrier (electronic, in eV), and log10 of the rate constant per second at 200, 300 and 400 °C. All are for the bare face, and count from reactants that lie apart, so crowding changes them. A rate is the constant times each reactant's coverage, and a landing's is for one site at its dose's pressure. The bonds and the prefactor are rev-vdW-DF2's, and the prefactor goes with the electronic barrier at 300 °C. The lists of fastest steps rank only scissions, chosen transfers and desorption, and not additions or most other reverse steps, which may be faster.", "cycle": {"simulation": "rev-vdW-DF2's at 325 °C", "outcome": "self-limited growth", "its last cycle's balance for each Ir atom, to two figures, without traces but with side reactions, which an endless supply of gas can make huge": "1.1 Ir(MeCp)(cod)(g) + 20 O2(g) → Ir(s) + 0.095 IrO3(g) + 15 CO2(g) + 0.94 H2(g) + 9.4 H2O(g)", "route": "One closed route along that cycle's net flows, for one unit of Ir. Others run beside it, so its net reaction needn't be the balance.", "net": {"reaction": "Ir(MeCp)(cod)(g) + 75/4 O2(g) → Ir(s) + 14 CO2(g) + 19/2 H2O(g)", "electronic energy, and free energy at 200, 300 and 400 °C with each gas at 1 bar, in eV": {"rev-vdW-DF2": [-77.97, -79.97, -80.48, -81.0], "r²SCAN+rVV10": [-77.2, -79.2, -79.71, -80.22], "optB88-vdW": [-78.01, -80.01, -80.52, -81.03], "RPBE": [-77.12, -79.12, -79.62, -80.14]}, "agreement": "The functionals agree on the sign at 300 °C, where they differ by up to 0.90 eV, or 1% of its mean size.", "by_other_methods": {"about": "Enthalpy at 298 K, partly from measurement. The gases and the solid's free atoms are in each method, in Gaussians, with rev-vdW-DF2's vibrations. The atoms condense by their elements' measured enthalpies of sublimation (CRC Handbook, 2000), and a compound forms from its elements in rev-vdW-DF2. It has no spin–orbit coupling, whose lowering of a heavy atom would put deposition further downhill. No rate or simulation uses it. Against the tabulated enthalpies of 12 reductions of gaseous halides and oxides by H₂, the mean absolute error was 0.46 eV (20% of the mean size) in ωB97M-V, 0.55 (23%) in ωB97M(2) and 0.35 (15%) in CCSD(T). So ωB97M-V missed our pass mark (0.5 eV and 15%). On the 26 reactions by which the slabs' methods were checked, the mean absolute error was 0.72 eV (21% of the mean size) in ωB97M-V, 0.85 (25%) in ωB97M(2) and 0.32 (9.4%) in CCSD(T). On the 3 that burn ligands, the mean absolute error was 1.68 eV (2.7% of the mean size) in ωB97M-V, 1.68 (2.7%) in ωB97M(2) and 0.32 (2.1%) in CCSD(T) (on the 1 that gave a value). No scored case had Rh or Ir.", "enthalpy_at_25_°C_eV": {"CCSD(T)": -82.17, "ωB97M-V": -80.86, "ωB97M(2)": -80.44}}}, "doses": [{"dose": "Ir(MeCp)(cod)", "sum": "Ir(MeCp)(cod)(g) + 23/4 O* → Ir(s) + CCHCHCHC* + 2 CCHCHC* + 1/4 CHCCHC* + 23/4 H2O(g)", "steps": [{"step": "Ir(MeCp)(cod)(g) → Ir(MeCp)(cod)*", "rev-vdW-DF2": [-1.29, 0.0, 3.6, 3.6, 3.5], "r²SCAN+rVV10": [-1.65, 0.0, 3.6, 3.6, 3.5], "optB88-vdW": [-1.37, 0.0, 3.6, 3.6, 3.5], "RPBE": [0.44, 0.44, -6.0, -5.1, -4.5]}, {"step": "Ir(MeCp)(cod)* → Ir(cyclo[CCH2CH2CHCHCH2CH2CH])(MeCp)* + H*", "note": "Its lowest proposed path had no saddle. Any further barrier is the height of a pose on that path over the lowest one.", "rev-vdW-DF2": [-2.64, 10.0, 10.4, 10.7], "r²SCAN+rVV10": [-3.0, 0.13, 12.0, 12.0, 12.1], "optB88-vdW": [-2.48, 0.55, 7.5, 8.3, 8.9], "RPBE": [-1.18, 1.57, -3.4, -0.6, 1.3], "log10_prefactor": 13.1}, {"step": "Ir(cyclo[CCH2CH2CHCHCH2CH2CH])(MeCp)* → Ir(MeCp)* + cyclo[CCH2CH2CHCHCH2CH2CH]*", "note": "Its top isn't a converged saddle, but is held where a learned potential's was.", "rev-vdW-DF2": [0.08, 1.78, -4.5, -1.2, 1.1], "r²SCAN+rVV10": [0.06, 1.84, -5.1, -1.7, 0.7], "optB88-vdW": [0.09, 1.72, -3.8, -0.7, 1.6], "RPBE": [-0.41, 1.53, -1.9, 0.9, 2.9], "log10_prefactor": 14.4}, {"step": "cyclo[CCH2CH2CHCHCH2CH2CH]* → cyclo[CCH2CH2CHCCH2CH2CH]* + H*", "rev-vdW-DF2": [-0.47, 0.14, 12.6, 12.7, 12.7], "r²SCAN+rVV10": [-0.57, 0.07, 13.0, 13.1, 13.1], "optB88-vdW": [-0.37, 0.25, 11.4, 11.7, 11.8], "RPBE": [-0.28, 0.3, 10.9, 11.2, 11.5], "bonds_at_the_saddle": "C–H 1.40 Å", "log10_prefactor": 13.9}, {"step": "cyclo[CCH2CH2CHCCH2CH2CH]* → cyclo[CCH2CH2CHCCHCH2CH]* + H*", "rev-vdW-DF2": [-0.38, 0.32, 10.5, 11.0, 11.3], "r²SCAN+rVV10": [-0.43, 0.3, 10.7, 11.1, 11.4], "optB88-vdW": [-0.33, 0.41, 9.6, 10.2, 10.7], "RPBE": [-0.3, 0.4, 9.7, 10.3, 10.7], "bonds_at_the_saddle": "C–H 1.51 Å", "log10_prefactor": 13.8}, {"step": "cyclo[CCH2CH2CHCCHCH2CH]* → cyclo[CCCH2CH2CCHCH2CH]* + H*", "rev-vdW-DF2": [-0.29, 0.32, 10.6, 11.1, 11.4], "r²SCAN+rVV10": [-0.42, 0.21, 11.7, 12.0, 12.2], "optB88-vdW": [-0.24, 0.41, 9.7, 10.3, 10.8], "RPBE": [-0.27, 0.36, 10.2, 10.8, 11.2], "bonds_at_the_saddle": "C–H 1.46 Å", "log10_prefactor": 13.9}, {"step": "cyclo[CCCH2CH2CCHCH2CH]* → cyclo[CCCH2CH2CCCH2CH]* + H*", "rev-vdW-DF2": [-0.07, 0.69, 6.9, 8.0, 8.8], "r²SCAN+rVV10": [-0.18, 0.62, 7.6, 8.6, 9.3], "optB88-vdW": [-0.02, 0.77, 6.0, 7.3, 8.2], "RPBE": [-0.04, 0.74, 6.3, 7.5, 8.4], "bonds_at_the_saddle": "C–H 1.39 Å", "log10_prefactor": 14.0}, {"step": "cyclo[CCCH2CH2CCCH2CH]* → CCH2CH2CCCH2CHC*", "rev-vdW-DF2": [-0.8, 1.03, 2.8, 4.6, 5.9], "r²SCAN+rVV10": [-0.93, 1.01, 2.9, 4.7, 6.0], "optB88-vdW": [-0.78, 1.07, 2.3, 4.3, 5.6], "RPBE": [-0.93, 1.03, 2.8, 4.6, 5.9], "bonds_at_the_saddle": "C–C 1.93 Å", "log10_prefactor": 13.6}, {"step": "CCH2CH2CCCH2CHC* → CCH2CH2CCCHCHC* + H*", "rev-vdW-DF2": [0.07, 1.09, 3.6, 5.4, 6.6], "r²SCAN+rVV10": [0.11, 1.2, 2.4, 4.3, 5.7], "optB88-vdW": [0.02, 1.11, 3.4, 5.1, 6.4], "RPBE": [0.02, 1.12, 3.2, 5.0, 6.3], "bonds_at_the_saddle": "C–H 1.46 Å", "log10_prefactor": 14.9}, {"step": "CCH2CH2CCCHCHC* → CCH2CH2C* + CCHCHC*", "rev-vdW-DF2": [-0.35, 1.54, -2.4, 0.3, 2.3], "r²SCAN+rVV10": [-0.51, 1.61, -3.2, -0.3, 1.7], "optB88-vdW": [-0.17, 1.6, -3.1, -0.3, 1.8], "RPBE": [-0.23, 1.59, -3.0, -0.1, 1.9], "bonds_at_the_saddle": "C–C 1.94 Å", "log10_prefactor": 13.9}, {"step": "Ir(MeCp)* → Ir(cyclo[C(CH2)CHCHCHCH])* + H*", "rev-vdW-DF2": [0.12, 0.96, 3.4, 4.9, 6.0], "r²SCAN+rVV10": [0.01, 1.03, 2.7, 4.4, 5.5], "optB88-vdW": [0.18, 0.98, 3.2, 4.8, 5.9], "RPBE": [0.49, 1.1, 1.9, 3.7, 5.0], "bonds_at_the_saddle": "C–H 1.94 Å", "log10_prefactor": 13.4}, {"step": "Ir(cyclo[C(CH2)CHCHCHCH])* → Ir* + cyclo[C(CH2)CHCHCHCH]*", "rev-vdW-DF2": [0.07, 1.01, 1.9, 3.5, 4.7], "r²SCAN+rVV10": [0.05, 1.06, 1.4, 3.1, 4.4], "optB88-vdW": [0.14, 1.14, 0.5, 2.4, 3.8], "RPBE": [0.63, 1.66, -5.0, -2.1, -0.1], "bonds_at_the_saddle": "Ir–C 2.20 Å", "log10_prefactor": 12.5}, {"step": "cyclo[C(CH2)CHCHCHCH]* → cyclo[C(CH)CHCHCHCH]* + H*", "rev-vdW-DF2": [0.59, 1.1, 2.6, 4.4, 5.7], "r²SCAN+rVV10": [0.54, 1.11, 2.6, 4.4, 5.7], "optB88-vdW": [0.68, 1.21, 1.4, 3.4, 4.9], "RPBE": [0.67, 1.19, 1.7, 3.7, 5.1], "bonds_at_the_saddle": "C–H 1.51 Å", "log10_prefactor": 14.1}, {"step": "cyclo[C(CH)CHCHCHCH]* → cyclo[C(C)CHCHCHCH]* + H*", "rev-vdW-DF2": [0.02, 0.63, 7.7, 8.7, 9.4], "r²SCAN+rVV10": [-0.04, 0.61, 8.0, 8.9, 9.6], "optB88-vdW": [0.08, 0.71, 6.9, 8.0, 8.8], "RPBE": [0.07, 0.69, 7.1, 8.2, 9.0], "bonds_at_the_saddle": "C–H 1.49 Å", "log10_prefactor": 14.3}, {"step": "cyclo[C(C)CHCHCHCH]* → cyclo[C(C)CCHCHCH]* + H*", "rev-vdW-DF2": [0.34, 0.98, 4.6, 6.3, 7.4], "r²SCAN+rVV10": [0.34, 1.02, 4.2, 5.9, 7.1], "optB88-vdW": [0.28, 0.96, 4.9, 6.5, 7.6], "RPBE": [0.17, 0.84, 6.1, 7.5, 8.5], "bonds_at_the_saddle": "C–H 1.47 Å", "log10_prefactor": 14.9}, {"step": "cyclo[C(C)CCHCHCH]* → CCHCHCHCC*", "rev-vdW-DF2": [-0.29, 0.95, 4.1, 5.8, 7.0], "r²SCAN+rVV10": [-0.3, 1.03, 3.2, 5.1, 6.4], "optB88-vdW": [-0.37, 0.93, 4.3, 6.0, 7.2], "RPBE": [-0.51, 0.8, 5.7, 7.1, 8.2], "bonds_at_the_saddle": "C–C 1.96 Å", "log10_prefactor": 14.2}, {"step": "CCHCHCHCC* → CCHCHCHC* + C*", "rev-vdW-DF2": [-0.56, 0.9, 4.0, 5.6, 6.7], "r²SCAN+rVV10": [-0.75, 0.92, 3.8, 5.4, 6.6], "optB88-vdW": [-0.4, 1.0, 3.0, 4.8, 6.0], "RPBE": [-0.23, 1.04, 2.5, 4.4, 5.7], "bonds_at_the_saddle": "C–C 1.92 Å", "log10_prefactor": 13.5}, {"step": "CCH2CH2C* → CCH2CHC* + H*", "rev-vdW-DF2": [0.28, 0.99, 3.7, 5.4, 6.5], "r²SCAN+rVV10": [0.16, 0.93, 4.4, 5.9, 6.9], "optB88-vdW": [0.35, 1.08, 2.8, 4.6, 5.9], "RPBE": [0.43, 1.15, 2.1, 4.0, 5.3], "bonds_at_the_saddle": "C–H 1.63 Å", "log10_prefactor": 14.1}, {"step": "CCH2CHC* → CCHCHC* + H*", "rev-vdW-DF2": [-0.14, 0.8, 5.8, 7.1, 8.0], "r²SCAN+rVV10": [-0.23, 0.75, 6.4, 7.6, 8.4], "optB88-vdW": [-0.08, 0.9, 4.8, 6.2, 7.3], "RPBE": [-0.02, 0.93, 4.5, 6.0, 7.0], "bonds_at_the_saddle": "C–H 1.47 Å", "log10_prefactor": 14.1}, {"step": "C* + H* → CH*", "times": "1/2", "rev-vdW-DF2": [-0.47, 0.63, 6.5, 7.6, 8.4], "r²SCAN+rVV10": [-0.37, 0.68, 6.0, 7.2, 8.1], "optB88-vdW": [-0.5, 0.66, 6.2, 7.3, 8.2], "RPBE": [-0.54, 0.62, 6.6, 7.7, 8.5], "bonds_at_the_saddle": "C–H 1.53 Å", "log10_prefactor": 13.2}, {"step": "CH* + C* → CHC*", "times": "1/4", "rev-vdW-DF2": [0.72, 1.44, -2.3, 0.4, 2.3], "r²SCAN+rVV10": [0.79, 1.53, -3.2, -0.4, 1.6], "optB88-vdW": [0.68, 1.41, -2.0, 0.6, 2.5], "RPBE": [0.65, 1.41, -2.0, 0.7, 2.5], "bonds_at_the_saddle": "C–C 2.29 Å", "log10_prefactor": 13.0}, {"step": "CHC* + C* → CCHC*", "times": "1/4", "rev-vdW-DF2": [-0.1, 1.11, 1.5, 3.5, 5.0], "r²SCAN+rVV10": [0.05, 1.27, -0.2, 2.1, 3.7], "optB88-vdW": [-0.11, 1.09, 1.7, 3.7, 5.1], "RPBE": [-0.14, 1.11, 1.4, 3.4, 4.9], "bonds_at_the_saddle": "C–C 2.21 Å", "log10_prefactor": 13.2}, {"step": "CCHC* + CH* → CHCCHC*", "times": "1/4", "rev-vdW-DF2": [0.05, 1.35, -1.6, 1.0, 2.7], "r²SCAN+rVV10": [0.08, 1.42, -2.3, 0.4, 2.2], "optB88-vdW": [0.01, 1.31, -1.1, 1.4, 3.1], "RPBE": [0.05, 1.32, -1.2, 1.3, 3.0], "bonds_at_the_saddle": "C–C 2.36 Å", "log10_prefactor": 12.9}, {"step": "Ir* → Ir(s)", "reaction_energy_eV": {"rev-vdW-DF2": -1.83, "r²SCAN+rVV10": -1.93, "optB88-vdW": -1.73, "RPBE": -1.72}}, {"step": "H* + O* → OH*", "times": "23/2", "rev-vdW-DF2": [0.26, 1.18, 1.0, 3.1, 4.6], "r²SCAN+rVV10": [0.29, 1.33, -0.6, 1.8, 3.5], "optB88-vdW": [0.25, 1.21, 0.7, 2.9, 4.4], "RPBE": [0.2, 1.17, 1.1, 3.2, 4.7], "bonds_at_the_saddle": "O–H 1.43 Å", "log10_prefactor": 13.5}, {"step": "2 OH* → H2O* + O*", "times": "23/4", "rev-vdW-DF2": [-0.49, 0.0, 13.0, 13.1, 13.1], "r²SCAN+rVV10": [-0.47, 0.0, 13.0, 13.1, 13.1], "optB88-vdW": [-0.48, 0.0, 13.0, 13.1, 13.1], "RPBE": [-0.58, 0.0, 13.0, 13.1, 13.1], "bonds_at_the_saddle": "O–H 1.23 Å, H–O 1.20 Å", "log10_prefactor": 13.1}, {"step": "H2O* → H2O(g)", "times": "23/4", "rev-vdW-DF2": [0.53, 0.53, 10.0, 10.8, 11.3], "r²SCAN+rVV10": [0.7, 0.7, 8.2, 9.3, 10.1], "optB88-vdW": [0.52, 0.52, 10.1, 10.9, 11.4], "RPBE": [0.08, 0.08, 13.0, 13.1, 13.1], "log10_prefactor": 15.5}]}, {"dose": "O2", "sum": "CCHCHCHC* + 2 CCHCHC* + 1/4 CHCCHC* + 75/4 O2(g) → 14 CO2(g) + 15/4 H2O(g) + 23/4 O*", "steps": [{"step": "CCHCHC* → CHCHC* + C*", "times": "2", "rev-vdW-DF2": [0.53, 1.65, -3.9, -0.9, 1.2], "r²SCAN+rVV10": [0.42, 1.69, -4.3, -1.3, 0.9], "optB88-vdW": [0.54, 1.65, -4.0, -0.9, 1.2], "RPBE": [0.57, 1.69, -4.3, -1.2, 0.9], "bonds_at_the_saddle": "C–C 2.13 Å", "log10_prefactor": 13.6}, {"step": "CHCCHC* → CCHC* + CH*", "times": "1/4", "rev-vdW-DF2": [-0.05, 1.3, -0.5, 1.8, 3.4], "r²SCAN+rVV10": [-0.08, 1.34, -0.9, 1.5, 3.2], "optB88-vdW": [-0.01, 1.29, -0.5, 1.9, 3.5], "RPBE": [-0.05, 1.27, -0.2, 2.1, 3.7], "bonds_at_the_saddle": "C–C 2.36 Å", "log10_prefactor": 13.2}, {"step": "CCHC* → CHC* + C*", "times": "1/4", "rev-vdW-DF2": [0.1, 1.2, 1.4, 3.6, 5.1], "r²SCAN+rVV10": [-0.05, 1.22, 1.3, 3.5, 5.0], "optB88-vdW": [0.11, 1.19, 1.5, 3.7, 5.2], "RPBE": [0.14, 1.25, 0.9, 3.2, 4.8], "bonds_at_the_saddle": "C–C 2.21 Å", "log10_prefactor": 14.2}, {"step": "O2(g) → O2*", "times": "75/4", "rev-vdW-DF2": [-1.59, 0.0, 5.2, 5.1, 5.1], "r²SCAN+rVV10": [-1.55, 0.0, 5.2, 5.1, 5.1], "optB88-vdW": [-1.61, 0.0, 5.2, 5.1, 5.1], "RPBE": [-0.87, 0.0, 5.2, 5.1, 5.1]}, {"step": "O2* → 2 O*", "times": "75/4", "rev-vdW-DF2": [-2.37, 0.13, 11.9, 12.1, 12.3], "r²SCAN+rVV10": [-2.57, 0.22, 10.9, 11.3, 11.6], "optB88-vdW": [-2.37, 0.1, 12.2, 12.4, 12.5], "RPBE": [-2.16, 0.13, 11.8, 12.1, 12.2], "bonds_at_the_saddle": "O–O 1.68 Å", "log10_prefactor": 13.2}, {"step": "CCHCHCHC* + O* → CCHCH(O)CHC*", "rev-vdW-DF2": [0.71, 1.25, -1.2, 1.1, 2.8], "r²SCAN+rVV10": [0.72, 1.4, -2.8, -0.2, 1.6], "optB88-vdW": [0.77, 1.26, -1.2, 1.1, 2.7], "RPBE": [0.76, 1.26, -1.3, 1.0, 2.7], "bonds_at_the_saddle": "C–O 2.01 Å", "log10_prefactor": 12.1}, {"step": "CCHCH(O)CHC* → CCHCHO* + CHC*", "rev-vdW-DF2": [0.11, 0.87, 5.2, 6.7, 7.8], "r²SCAN+rVV10": [0.01, 0.9, 4.9, 6.5, 7.6], "optB88-vdW": [0.09, 0.84, 5.5, 7.0, 8.0], "RPBE": [-0.01, 0.87, 5.2, 6.8, 7.9], "bonds_at_the_saddle": "C–C 2.26 Å", "log10_prefactor": 14.4}, {"step": "CCHCHO* → CCHCO* + H*", "times": "3", "rev-vdW-DF2": [-0.08, 0.65, 7.9, 8.9, 9.6], "r²SCAN+rVV10": [-0.07, 0.68, 7.5, 8.5, 9.3], "optB88-vdW": [-0.04, 0.71, 7.1, 8.3, 9.1], "RPBE": [-0.16, 0.56, 8.8, 9.6, 10.2], "bonds_at_the_saddle": "C–H 1.46 Å", "log10_prefactor": 14.5}, {"step": "CCHCO* → CHC* + CO*", "times": "3", "rev-vdW-DF2": [-0.43, 0.69, 6.9, 8.1, 8.9], "r²SCAN+rVV10": [-0.61, 0.68, 7.0, 8.2, 9.0], "optB88-vdW": [-0.43, 0.67, 7.1, 8.3, 9.1], "RPBE": [-0.52, 0.69, 6.9, 8.2, 9.0], "bonds_at_the_saddle": "C–C 2.06 Å", "log10_prefactor": 14.2}, {"step": "CHCHC* + O* → CCHCHO*", "times": "2", "rev-vdW-DF2": [-0.27, 1.24, 0.0, 2.3, 3.9], "r²SCAN+rVV10": [-0.21, 1.4, -1.7, 0.9, 2.7], "optB88-vdW": [-0.34, 1.2, 0.5, 2.7, 4.2], "RPBE": [-0.44, 1.25, 0.0, 2.3, 3.9], "bonds_at_the_saddle": "C–O 2.19 Å", "log10_prefactor": 13.2}, {"step": "CHC* + O* → CHCO*", "times": "17/4", "rev-vdW-DF2": [-0.66, 1.32, -1.1, 1.3, 3.0], "r²SCAN+rVV10": [-0.48, 1.48, -2.9, -0.1, 1.8], "optB88-vdW": [-0.74, 1.29, -0.9, 1.5, 3.2], "RPBE": [-0.95, 1.3, -1.0, 1.5, 3.1], "bonds_at_the_saddle": "C–O 2.00 Å", "log10_prefactor": 12.9}, {"step": "CHCO* → CO* + CH*", "times": "17/4", "rev-vdW-DF2": [-1.31, 0.41, 9.4, 10.1, 10.6], "r²SCAN+rVV10": [-1.49, 0.37, 9.9, 10.5, 10.9], "optB88-vdW": [-1.3, 0.44, 9.2, 9.9, 10.4], "RPBE": [-1.37, 0.39, 9.6, 10.3, 10.8], "bonds_at_the_saddle": "C–C 1.66 Å", "log10_prefactor": 13.7}, {"step": "CH* → C* + H*", "times": "9/2", "rev-vdW-DF2": [0.47, 1.1, 2.6, 4.5, 5.8], "r²SCAN+rVV10": [0.37, 1.05, 3.2, 4.9, 6.2], "optB88-vdW": [0.5, 1.17, 1.9, 3.9, 5.3], "RPBE": [0.54, 1.17, 1.9, 3.9, 5.3], "bonds_at_the_saddle": "C–H 1.53 Å", "log10_prefactor": 14.2}, {"step": "C* + O* → CO*", "times": "27/4", "rev-vdW-DF2": [-1.25, 1.87, -6.5, -3.0, -0.6], "r²SCAN+rVV10": [-1.18, 2.06, -8.5, -4.7, -2.0], "optB88-vdW": [-1.36, 1.87, -6.5, -3.0, -0.6], "RPBE": [-1.66, 1.83, -6.0, -2.6, -0.3], "bonds_at_the_saddle": "C–O 1.82 Å", "log10_prefactor": 13.4}, {"step": "CO* + O* → CO2*", "times": "14", "rev-vdW-DF2": [0.8, 1.28, -0.9, 1.5, 3.2], "r²SCAN+rVV10": [0.99, 1.42, -2.3, 0.4, 2.2], "optB88-vdW": [0.75, 1.3, -1.0, 1.4, 3.0], "RPBE": [0.36, 1.35, -1.5, 1.0, 2.7], "bonds_at_the_saddle": "O–C 1.76 Å", "log10_prefactor": 12.8}, {"step": "CO2* → CO2(g)", "times": "14", "rev-vdW-DF2": [0.17, 0.17, 12.3, 12.5, 12.6], "r²SCAN+rVV10": [0.26, 0.26, 11.4, 11.7, 11.9], "optB88-vdW": [0.22, 0.22, 11.8, 12.0, 12.2], "RPBE": [-0.1, 0.0, 13.0, 13.1, 13.1], "log10_prefactor": 14.0}, {"step": "H* + O* → OH*", "times": "15/2", "values": "as above"}, {"step": "2 OH* → H2O* + O*", "times": "15/4", "values": "as above"}, {"step": "H2O* → H2O(g)", "times": "15/4", "values": "as above"}]}]}, "competing_reactions": {"fastest_steps_of_each_reactant_and_ligand": {"Ir(MeCp)(cod)*": [{"step": "Ir(MeCp)(cod)* → Ir(cyclo[CCH2CH2CHCHCH2CH2CH])(MeCp)* + H*", "values": "as above"}, {"step": "Ir(MeCp)(cod)* → Ir(cyclo[C(CH2)CHCHCHCH])(cod)* + H*", "rev-vdW-DF2": [-2.85, 0.61, 6.8, 7.9, 8.7], "r²SCAN+rVV10": [-3.22, 0.57, 7.2, 8.2, 8.9], "optB88-vdW": [-2.68, 0.7, 5.8, 7.1, 8.0], "RPBE": [-1.47, 0.61, 6.7, 7.9, 8.6], "bonds_at_the_saddle": "C–H 1.43 Å", "log10_prefactor": 13.2}, {"step": "Ir(MeCp)(cod)* + O* → Ir(cod)* + cyclo[C(CH3)(O)CHCHCHCH]*", "note": "Its top isn't a converged saddle, but is held where a learned potential's was.", "rev-vdW-DF2": [-2.44, 0.48, 6.5, 7.4, 8.1], "r²SCAN+rVV10": [-2.66, 0.44, 7.0, 7.8, 8.4], "optB88-vdW": [-2.36, 0.45, 6.9, 7.8, 8.4], "RPBE": [-1.72, 1.32, -2.4, 0.1, 1.8], "log10_prefactor": 11.7}, {"step": "Ir(MeCp)(cod)* → Ir(MeCp)(cod)(g)", "rev-vdW-DF2": [1.29, 1.29, 4.1, 6.5, 8.2], "r²SCAN+rVV10": [1.65, 1.65, 0.3, 3.4, 5.6], "optB88-vdW": [1.37, 1.37, 3.3, 5.9, 7.6], "RPBE": [-0.44, 0.0, 13.0, 13.1, 13.1], "log10_prefactor": 17.9}], "O2*": [{"step": "O2* → 2 O*", "values": "as above"}, {"step": "O2* → O2(g)", "rev-vdW-DF2": [1.59, 1.59, 0.3, 3.2, 5.1], "r²SCAN+rVV10": [1.55, 1.55, 0.8, 3.6, 5.5], "optB88-vdW": [1.61, 1.61, 0.2, 3.0, 5.0], "RPBE": [0.87, 0.87, 8.0, 9.5, 10.5], "log10_prefactor": 17.2}], "(MeCp)*": [{"step": "(MeCp)* → cyclo[C(CH2)CHCHCHCH]* + H*", "rev-vdW-DF2": [-0.49, 0.51, 9.1, 9.9, 10.4], "r²SCAN+rVV10": [-0.62, 0.43, 9.9, 10.5, 11.0], "optB88-vdW": [-0.43, 0.61, 8.0, 9.0, 9.6], "RPBE": [-0.32, 0.66, 7.5, 8.5, 9.3], "bonds_at_the_saddle": "C–H 1.38 Å", "log10_prefactor": 14.3}, {"step": "(MeCp)* + O* → cyclo[C(CH2)CHCHCHCH]* + OH*", "rev-vdW-DF2": [-0.23, 1.1, 2.5, 4.3, 5.6], "r²SCAN+rVV10": [-0.33, 1.15, 2.0, 3.9, 5.2], "optB88-vdW": [-0.18, 1.11, 2.4, 4.3, 5.5], "RPBE": [-0.12, 1.13, 2.2, 4.0, 5.4], "bonds_at_the_saddle": "C–H 1.46 Å, H–O 1.13 Å", "log10_prefactor": 14.0}], "cod*": [{"step": "cod* → cyclo[CCH2CH2CHCHCH2CH2CH]* + H*", "rev-vdW-DF2": [-0.43, 0.13, 12.6, 12.6, 12.6], "r²SCAN+rVV10": [-0.46, 0.09, 13.0, 12.9, 12.9], "optB88-vdW": [-0.35, 0.25, 11.3, 11.5, 11.7], "RPBE": [-0.35, 0.22, 11.5, 11.8, 11.9], "bonds_at_the_saddle": "C–H 1.46 Å", "log10_prefactor": 13.7}, {"step": "cod* + O* → cyclo[CCH2CH2CHCHCH2CH2CH]* + OH*", "rev-vdW-DF2": [-0.17, 0.96, 4.2, 5.8, 6.9], "r²SCAN+rVV10": [-0.17, 1.04, 3.4, 5.1, 6.3], "optB88-vdW": [-0.1, 1.01, 3.7, 5.4, 6.5], "RPBE": [-0.15, 1.02, 3.6, 5.2, 6.4], "bonds_at_the_saddle": "C–H 1.33 Å, H–O 1.28 Å", "log10_prefactor": 14.2}, {"step": "cod* → cod(g)", "rev-vdW-DF2": [2.07, 2.07, -2.9, 0.9, 3.6], "r²SCAN+rVV10": [2.54, 2.54, -7.9, -3.2, 0.1], "optB88-vdW": [1.95, 1.95, -1.6, 2.0, 4.5], "RPBE": [-0.05, 0.0, 13.0, 13.1, 13.1], "log10_prefactor": 19.2}]}, "the_precursor_alone": {"about": "One dose and purge of the precursor on the clean face at 400 °C, in rev-vdW-DF2's simulation.", "gases_given_off_less_taken_up_per_nm2": {"H2(g)": 7.5, "Ir(MeCp)(cod)(g)": -1.3, "cyclo[C(CH2)CHCHCHCH](g)": 0.049}, "left_on_each_nm2": {"CCHCHC*": 2.9, "CCHCHCHC*": 1.3}, "one_of_its_routes": "Ir(MeCp)(cod)(g) → Ir(s) + CCHCHCHC* + 9/4 CCHCHC* + 23/4 H2(g)", "steps": [{"step": "Ir(MeCp)(cod)(g) → Ir(MeCp)(cod)*", "values": "as above"}, {"step": "Ir(MeCp)(cod)* → Ir(cyclo[CCH2CH2CHCHCH2CH2CH])(MeCp)* + H*", "values": "as above"}, {"step": "Ir(cyclo[CCH2CH2CHCHCH2CH2CH])(MeCp)* → Ir(MeCp)* + cyclo[CCH2CH2CHCHCH2CH2CH]*", "values": "as above"}, {"step": "cyclo[CCH2CH2CHCHCH2CH2CH]* → cyclo[CCH2CH2CHCCH2CH2CH]* + H*", "values": "as above"}, {"step": "cyclo[CCH2CH2CHCCH2CH2CH]* → cyclo[CCH2CH2CHCCHCH2CH]* + H*", "values": "as above"}, {"step": "cyclo[CCH2CH2CHCCHCH2CH]* → cyclo[CCCH2CH2CCHCH2CH]* + H*", "values": "as above"}, {"step": "cyclo[CCCH2CH2CCHCH2CH]* → cyclo[CCCH2CH2CCCH2CH]* + H*", "values": "as above"}, {"step": "cyclo[CCCH2CH2CCCH2CH]* → CCH2CH2CCCH2CHC*", "values": "as above"}, {"step": "CCH2CH2CCCH2CHC* → CCH2CH2CCCHCHC* + H*", "values": "as above"}, {"step": "CCH2CH2CCCHCHC* → CCH2CH2C* + CCHCHC*", "values": "as above"}, {"step": "Ir(MeCp)* → Ir(cyclo[C(CH2)CHCHCHCH])* + H*", "values": "as above"}, {"step": "Ir(cyclo[C(CH2)CHCHCHCH])* → Ir* + cyclo[C(CH2)CHCHCHCH]*", "values": "as above"}, {"step": "cyclo[C(CH2)CHCHCHCH]* → cyclo[C(CH)CHCHCHCH]* + H*", "values": "as above"}, {"step": "cyclo[C(CH)CHCHCHCH]* → cyclo[C(C)CHCHCHCH]* + H*", "values": "as above"}, {"step": "cyclo[C(C)CHCHCHCH]* → cyclo[C(C)CCHCHCH]* + H*", "values": "as above"}, {"step": "cyclo[C(C)CCHCHCH]* → CCHCHCHCC*", "values": "as above"}, {"step": "CCHCHCHCC* → CCHCHCHC* + C*", "values": "as above"}, {"step": "CCH2CH2C* → CCH2CHC* + H*", "values": "as above"}, {"step": "CCH2CHC* → CCHCHC* + H*", "values": "as above"}, {"step": "C* + H* → CH*", "times": "1/2", "values": "as above"}, {"step": "CH* + C* → CHC*", "times": "1/4", "values": "as above"}, {"step": "CHC* + CH* → CHCHC*", "times": "1/4", "rev-vdW-DF2": [0.0, 1.27, -0.5, 1.8, 3.4], "r²SCAN+rVV10": [0.08, 1.4, -1.9, 0.7, 2.5], "optB88-vdW": [-0.05, 1.25, -0.3, 2.0, 3.6], "RPBE": [-0.01, 1.27, -0.6, 1.8, 3.4], "bonds_at_the_saddle": "C–C 2.00 Å", "log10_prefactor": 13.0}, {"step": "CHCHC* + C* → CCHCHC*", "times": "1/4", "rev-vdW-DF2": [-0.53, 1.12, 1.2, 3.2, 4.7], "r²SCAN+rVV10": [-0.42, 1.27, -0.4, 1.9, 3.6], "optB88-vdW": [-0.54, 1.12, 1.2, 3.3, 4.7], "RPBE": [-0.57, 1.12, 1.2, 3.3, 4.7], "bonds_at_the_saddle": "C–C 2.13 Å", "log10_prefactor": 13.1}, {"step": "2 H* → H2*", "times": "23/4", "rev-vdW-DF2": [0.96, 1.01, 4.0, 6.0, 7.3], "r²SCAN+rVV10": [1.18, 1.19, 2.2, 4.4, 6.0], "optB88-vdW": [0.88, 0.95, 4.7, 6.5, 7.8], "RPBE": [0.77, 0.93, 4.9, 6.7, 7.9], "bonds_at_the_saddle": "H–H 0.76 Å", "log10_prefactor": 14.9}, {"step": "H2* → H2(g)", "times": "23/4", "rev-vdW-DF2": [0.05, 0.05, 11.1, 11.0, 11.0], "r²SCAN+rVV10": [0.06, 0.06, 11.0, 10.9, 10.9], "optB88-vdW": [0.06, 0.06, 11.0, 10.9, 10.9], "RPBE": [-0.02, 0.0, 11.8, 11.6, 11.5], "log10_prefactor": 11.4}, {"step": "Ir* → Ir(s)", "values": "as above"}]}, "by_thermodynamics": {"about": "Each reactant's most favourable overall reaction by itself or with the film, whatever its rate, among the calculated solids and this network's gases, by rev-vdW-DF2's free energy at 300 °C.", "Ir(MeCp)(cod)": {"reaction": "Ir(MeCp)(cod)(g) → Ir(s) + 37/4 C(s) + 19/4 CH4(g)", "electronic energy, and free energy at 200, 300 and 400 °C with each gas at 1 bar, in eV": {"rev-vdW-DF2": [-5.68, -8.34, -8.84, -9.31], "r²SCAN+rVV10": [-5.86, -8.53, -9.02, -9.5], "optB88-vdW": [-5.87, -8.53, -9.03, -9.5], "RPBE": [-5.0, -7.67, -8.16, -8.64]}, "agreement": "The functionals agree on the sign at 300 °C, where they differ by up to 0.87 eV, or 10% of its mean size."}, "O2": {"reaction": "Ir(s) + O2(g) → IrO2(s)", "electronic energy, and free energy at 200, 300 and 400 °C with each gas at 1 bar, in eV": {"rev-vdW-DF2": [-2.81, -1.81, -1.61, -1.41], "r²SCAN+rVV10": [-2.98, -1.98, -1.78, -1.58], "optB88-vdW": [-3.06, -2.06, -1.87, -1.67], "RPBE": [-1.8, -0.8, -0.61, -0.41]}, "agreement": "The functionals agree on the sign at 300 °C, where they differ by up to 1.26 eV, or 86% of its mean size."}}, "decomposition_in_the_gas": {"method": "Single points in Gaussian bases in our DFT code, on PBE0-D3(BJ) structures, for the single steps that a search with the learned potential OrbMol-v2 found likeliest. Saddles have transition-state theory's rates, and bonds that break without one a ceiling, from rejoining at every collision. The rates are for 10 Pa of the vapour in 100 Pa of N2, and are forward ones alone, so less is lost where the products rejoin. Surfaces, chains and routes of several steps aren't counted, and can be far faster. Against 5 measured rates of silanes' and aluminium alkyls' eliminations at high pressure, the rates were off by a mean factor of 18.1 in ωB97M-V, 19.8 in PBE0-D3(BJ) and 86.0 in r²SCAN-D4. As free-energy barriers, in ωB97M-V, 8 differences between them of over 0.2 eV (0.68 on average) were 29% off, and 100% had the right sign. So ωB97M-V missed our pass mark (tenfold, with differences under 50% off and 85% right in sign). No transition metal's rate was checked, nor the slowing at low pressure. These rates aren't in the simulation.", "Ir(MeCp)(cod)": {"fastest_at_400_°C": "Ir(MeCp)(cod) → Ir(cyclo[CH2CH2CHCHCH2CHCHCH])(MeCp) + H", "doubts": ["A cyclic diene can pass its hydrogens to the metal and on to another ligand, or lose them as H2, in several steps, which the total lacks."], "log10 of a ceiling on the calculated channels' forward rate per second at 200, 300 and 400 °C": {"ωB97M-V": [-23.8, -17.2, -12.4], "PBE0-D3(BJ)": [-21.4, -15.3, -10.9], "r²SCAN-D4": [-20.0, -14.2, -10.0], "ωB97M(2)": [-23.6, -16.8, -12.2]}}, "O2": {"fastest_at_400_°C": "O2 → 2 O", "log10 of a ceiling on the calculated channels' forward rate per second at 200, 300 and 400 °C": {"ωB97M-V": [-48.3, -38.7, -32.0], "PBE0-D3(BJ)": [-49.1, -39.4, -32.5], "r²SCAN-D4": [-51.4, -41.2, -34.1], "ωB97M(2)": [-47.9, -38.4, -31.7], "CCSD(T)": [-45.8, -36.6, -30.2]}}}}, "simulated_growth": {"about": "Simulated every 25 °C. Growth is the metal's atoms a nm² in the last cycle, and counts from 0.15. It's unlimited, as in chemical vapour deposition, if it's over 30 or if a dose of the precursor by itself still deposits over a quarter as much after 200 to 1,900 s of it, on the shared steps, which lack any traps or routes that this cycle's add. That deposit may then still be changing, by tenfold or more. What one reactant deposits otherwise is named at about that share, and etching is a net loss of the metal. Such rates assume an endless supply of gas. Self-limited growth needn't be saturated, since the cycle may clear the residues that stop a reactant by itself. A window is where growth is self-limited, the metal's share of the deposit is within 9 at.% of the film's, the precursor doesn't go on depositing with its residues, and no foreign solid is named. One is named only if it's favoured at the end of every dose (in unlimited growth, of the precursor's), among the elements and the incomplete set of compounds, nearly all binary, that were calculated. The face also has to hold over one atom a nm² of each of its foreign elements, even if only in whole ligands, so a solid may be favoured within a window too. Of several, the one that gains most for each of its atoms is named, though another may be more stable. Wherever growth passed those tests as self-limited, up to five cycles were also run with the precursor's dose 100 times as long, and likewise with that of any co-reactant with Al or Zn. The precursor's part of a deposit is its metal, and that co-reactant's is all the rest. Unless that part was then under 4.5 atoms a nm², or under 7.5 times the usual growth, whole runs followed with the dose 10 and 100 times as long, and one that swings gives its mean. A rise from one length to the next is steep if each usual dose's length adds over 0.15 atoms a nm², and over a quarter of the usual growth. Growth doesn't count as self-limited where that part passes 45 atoms a nm² (80 for the precursor on a metal, with a co-reactant of Si or B, or with one of Al or Zn where the precursor alone deposits under 0.15) with or after a steep rise, even if it then levels off. Where the hundredfold dose gave under 45, but over 13.5 and over 22.5 times the usual growth, a dose 1,000 times as long was run too, which counts only if its own rise is steep. All those runs start from the clean face, which a longer dose can poison sooner, so a rise can be missed. The amounts are given up to 400 °C, and not for the further runs. All four functionals put every checked deposition from a halide, a carbonyl or RuO4 too far uphill, by about half of its enthalpy's mean size, so a lack of growth, or etching, may be false even where they agree.", "doubt": "The precursor's carbon has no sink in the model's main runs, so any that stays shuts the face, and limits the growth by assumption. A lack of deposition by the precursor alone, or a window's upper end, is therefore no sign that it's stable. In the other limit, if its carbon can also become graphite with no barrier, which may be too easy, the precursor alone first goes on depositing at 400 °C in rev-vdW-DF2. Only bare C atoms and chains become graphite, so any other fragments can jam the face, and delay that by over 100 K. IrO2 or IrO3 leaves as fast as its vapour pressure in the model allows at 325 to 650 °C in rev-vdW-DF2; 500 to 650 °C in r²SCAN+rVV10; 325 to 650 °C in optB88-vdW. That rate is an upper bound, and the pressure can be several powers of ten off, so any etching, onset or end of growth there is unsure. Up to 400 °C the film is etched as IrO3 in only some functionals (375 to 400 °C in rev-vdW-DF2; 400 °C in optB88-vdW; 50 to 400 °C in RPBE), so that may be their error. At 50 °C that gas's vapour pressure is about 1e-21 Pa in rev-vdW-DF2, 1e-30 Pa in r²SCAN+rVV10, 1e-22 Pa in optB88-vdW and 1e2 Pa in RPBE. Whether rev-vdW-DF2 has a window rests on which adsorbates are assumed to crowd each other.", "rev-vdW-DF2": {"outcomes": {"50 to 250 °C": "no growth of Ir, with solid C favoured", "275 °C": "no growth of Ir, with solid IrO2 favoured", "300 to 350 °C": "self-limited growth", "375 to 650 °C": "etching"}, "°C": [100, 150, 200, 250, 300, 350, 400], "Ir in a cycle": [0, 0, 0, 0, 0.48, 0.78, -5.5], "Ir from the precursor alone, with no sink for its carbon": [0, 0, 0, 0.013, 0, 0, 0], "Ir from the precursor alone, if its residues can form solids, and its carbon graphite, with no barrier": [0, 0, 0, 0.013, 0, 0, 0.7], "C left in broken ligands by its first dose": [12, 12, 12, 12, 15, 18, 18], "at_275_°C_where_the_cycles_give_no_growth": {"left_on_each_nm2": {"O*": 9.5, "CCHCHC*": 3.2, "Ir(cyclo[CCH2CH2CHCHCH2CH2CH])(MeCp)*": 0.3}, "most_limiting_step": "CCHCHC* → CHCHC* + C*, in the dose and purge of O2. Its barrier on the bare face is 1.65 eV. Made ten times faster both ways, it raises the growth a few cycles later from 0.083 to 0.27, the most of 48 tried that pile up no residue. Over the last 20 of 200 more cycles the mean growth is 0.27 with that haste, and 0.083 without."}}, "r²SCAN+rVV10": {"outcomes": {"50 to 275 °C": "no growth of Ir, with solid C favoured", "300 °C": "self-limited growth, with solid IrO2 favoured", "325 to 550 °C": "self-limited growth", "575 to 650 °C": "etching"}, "°C": [100, 150, 200, 250, 300, 350, 400], "Ir in a cycle": [0, 0, 0, 0.0086, 0.15, 1.4, 1.3], "Ir from the precursor alone, with no sink for its carbon": [0, 0, 0, 0, 0, 0, 0], "Ir from the precursor alone, if its residues can form solids, and its carbon graphite, with no barrier": [0, 0, 0, 0.005, 0, 0, 0.67], "C left in broken ligands by its first dose": [12, 12, 12, 12, 13, 18, 18], "at_275_°C_where_the_cycles_give_no_growth": {"left_on_each_nm2": {"O*": 11, "CCHCHC*": 4.3}}}, "optB88-vdW": {"outcomes": {"50 to 75 °C": "no growth of Ir, with solid C favoured", "100 to 275 °C": "no growth of Ir, with solid IrO2 favoured", "300 to 375 °C": "self-limited growth", "400 to 650 °C": "etching"}, "°C": [100, 150, 200, 250, 300, 350, 400], "Ir in a cycle": [0, 0, 0, 0, 0.65, 1.4, -0.66], "Ir from the precursor alone, with no sink for its carbon": [0, 0, 0, 0.015, 0, 0, 0], "Ir from the precursor alone, if its residues can form solids, and its carbon graphite, with no barrier": [0, 0, 0, 0.017, 0, 0, 0], "C left in broken ligands by its first dose": [12, 12, 12, 13, 19, 20, 20], "at_275_°C_where_the_cycles_give_no_growth": {"left_on_each_nm2": {"O*": 9.2, "CCHCHC*": 3.6, "CCH2CH2CCCHCHC*": 0.096, "Ir(cyclo[CCH2CH2CHCHCH2CH2CH])(MeCp)*": 0.062}, "most_limiting_step": "CCHCHC* → CHCHC* + C*, in the dose and purge of O2. Its barrier on the bare face is 1.65 eV. Made ten times faster both ways, it raises the growth a few cycles later from 0.12 to 0.53, the most of 60 tried that pile up no residue. Over the last 20 of 200 more cycles the mean growth is 0.53 with that haste, and 0.12 without."}}, "RPBE": {"outcomes": {"50 to 650 °C": "etching"}, "°C": [100, 150, 200, 250, 300, 350, 400], "Ir in a cycle": [-40, -280, -1300, -4600, -12000, -26000, -49000], "Ir from the precursor alone, with no sink for its carbon": [0, 0, 0, 0, 0, 0, 0], "Ir from the precursor alone, if its residues can form solids, and its carbon graphite, with no barrier": [0, 0, 0, 0, 0, 0, 0], "C left in broken ligands by its first dose": [0, 0, 0, 0, 0, 0, 0]}, "rev-vdW-DF2, if every adsorbate crowds every other": {"50 to 175 °C": "no growth of Ir, with solid C favoured", "200 to 225 °C": "no growth of Ir, with solid IrO2 favoured", "250 to 300 °C": "no growth of Ir, with solid C favoured", "325 to 525 °C": "etching, with solid C favoured", "550 to 650 °C": "etching"}}, "one_simulated_cycle": {"about": "Cycle 8 of rev-vdW-DF2's simulation at 325 °C, on each nm². Only the largest amounts are given.", "doses": [{"dose": "Ir(MeCp)(cod)", "gases_given_off_less_taken_up": {"H2O(g)": 5.7, "Ir(MeCp)(cod)(g)": -1.4, "H2(g)": 1.2, "CO2(g)": 0.34, "CO(g)": 0.024, "cyclo[C(CH2)CHCHCHCH](g)": 0.011}, "left_after_its_purge": {"CCHCHC*": 1.9, "O*": 1.7, "CCHCHCHC*": 1.2, "CHCCHC*": 0.21, "Ir(cyclo[CCH2CH2CHCHCH2CH2CH])(MeCp)*": 0.19, "CCH2CH2CCCHCHC*": 0.15}}, {"dose": "O2", "gases_given_off_less_taken_up": {"O2(g)": -26, "CO2(g)": 19, "H2O(g)": 6.3, "IrO3(g)": 0.12, "H2(g)": 0.015}, "left_after_its_purge": {"O*": 8.1}}]}, "simulated_window_up_to_400_°C": {"rev-vdW-DF2": "300 to 350 °C", "r²SCAN+rVV10": "325 to 400 °C", "optB88-vdW": "300 to 375 °C", "RPBE": "none", "agreement": "The functionals disagree on whether there is one.", "rev-vdW-DF2, if every adsorbate crowds every other": "none", "rev-vdW-DF2, if the steps whose tops weren't found have no barrier": "300 to 350 °C", "what the precursor's own deposition leaves of each window if its carbon can also become graphite with no barrier": {"rev-vdW-DF2": "300 to 350 °C", "r²SCAN+rVV10": "325 to 375 °C", "optB88-vdW": "300 to 375 °C"}, "caveat": "Within rev-vdW-DF2's window, a long dose of the precursor by itself favours solid C. It might go on decomposing on that solid, which the model can't show, so a real window may end far lower.", "solids_within_a_cycle": "At 325 °C rev-vdW-DF2 favours solid C after Ir(MeCp)(cod), by 0.91 eV an atom; and IrO2 after O2, by 0.40 eV an atom. The model keeps such atoms on top, for another dose to remove, so a real film may be less pure, or that solid.", "self-limited growth, without the window's other conditions": {"rev-vdW-DF2": "300 to 350 °C", "r²SCAN+rVV10": "300 to 400 °C", "optB88-vdW": "300 to 375 °C", "RPBE": "none"}}}